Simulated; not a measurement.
{"formula": "Ba3In2Sb4", "space_group": "C2/m", "property": "band gap", "method": {"name": "HSE06, without phonons or spin–orbit coupling, but for the values that name the coupling", "program": "dft", "known_error": "In our tests HSE06 closed several narrow gaps, of up to 0.3 eV, and an optical one of 0.75 eV. A zero can also be false where the real crystal has a lower symmetry."}, "caution": "The crystal's structure or ground state is in some doubt; see the notes after the results.", "values": {"band_gap_eV": 0.0, "band_gap_with_spin_orbit_eV": 0.0}, "structure": {"cell": {"a": 15.607, "b": 4.701, "c": 10.699, "beta": 123.57}, "sites": [["Ba", "2a", 0, 0, 0], ["Ba", "4i", 0.3747, 0, 0.2767], ["In", "4i", 0.3186, 0, 0.6589], ["Sb", "4i", 0.0975, 0, 0.4078], ["Sb", "4i", 0.3134, 0, 0.9144]], "relaxed_in": "r²SCAN+rVV10", "starting_structure": "a calculated one from the Alexandria database"}, "ground_state": {"method": "r²SCAN+rVV10", "program": "dft", "energy_above_hull_meV_per_atom": 36, "band_gap_eV": 0.0, "band_gap_with_spin_orbit_eV": 0.0, "magnetic_order": "none"}, "notes_on_the_results": {"notes": ["The valence and conduction bands overlap, by at least 0.14 eV.", "When HSE06 is made self-consistent with spin–orbit coupling, any gap is still under 0.05 eV.", "The remaining notes are on the crystal's structure and ground state.", "Another structure of this formula, one from Alexandria in space group Pnnm, lies 25 meV per atom below the crystal."]}, "run_times": {"this_property": ["HSE06 single point with band energies (9 atoms, 54 k-points, bands at 5 k-points): 28 s on 16 vCPUs (Intel Xeon).", "HSE06+SOC single point with band energies (9 atoms, 54 k-points, bands at 1 k-point): 1.9 min on 32 vCPUs (Intel Xeon).", "Together these used 69 vCPU-minutes."]}}